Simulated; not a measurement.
{"formula": "MgRhCuAu", "space_group": "F-43m", "property": "Mössbauer parameters", "of": {"nucleus": "197Au"}, "method": {"name": "r²SCAN", "program": "dft", "known_error": "In our tests on ten salts, and no alloy, its splittings missed the measured ones by 0.4 mm/s on average, and by as much where they were small."}, "notes": ["The parameters are for atoms at rest. They are calculated with harder PAW data than usual. Velocities are for the γ ray of 77.3 keV.", "The values leave out spin–orbit coupling."], "values": {"sites": {"Au": {"isomer_shift_mm_per_s": null, "quadrupole_splitting_mm_per_s": 0}}}, "structure": {"cell": {"a": 6.141}, "sites": [["Mg", "4a", 0, 0, 0], ["Rh", "4c", 0.25, 0.25, 0.25], ["Cu", "4b", 0.5, 0.5, 0.5], ["Au", "4d", 0.75, 0.75, 0.75]], "relaxed_in": "r²SCAN", "starting_structure": "a calculated one from the Alexandria database"}, "ground_state": {"method": "r²SCAN", "program": "dft", "energy_above_hull_meV_per_atom": 40, "magnetic_order": "none"}, "notes_on_the_results": {"notes": ["At Au the isomer shift comes out as +2.30 mm/s.", "By Löwdin's projections, Au's d orbitals hold 9.77 electrons. These counts move charge from anions to cations, so they compare only between sites with like neighbours, and to about 0.03 electron.", "The isomer shift is against a source in Pt, from the density at the nucleus by a straight line that is fitted to the measured shifts of 12 sites. It misses those by nearly a fifth of their range, so the shift isn't given as a value."]}, "run_times": {"this_property": ["r²SCAN single point with electric field gradients, 2 runs (4 atoms, 800 eV cutoff): 39 s (19×19×19 k-mesh) and 85 s (26×26×26 k-mesh) on 4 vCPUs (AMD EPYC).", "r²SCAN single point (4 atoms, 15×15×15 k-mesh): 12 s on 4 vCPUs (AMD EPYC).", "Together these used 9.1 vCPU-minutes."]}}